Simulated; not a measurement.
{"formula": "K3PmTm2O6", "space_group": "C2/m", "property": "refractive index and optical absorption", "method": {"name": "r²SCAN by independent particles, moved to HSE06's gap, without excitons, local fields, phonons or spin–orbit coupling", "program": "our DFT code", "known_error": "We have no test with 4f electrons held in the core, and in our tests on 54 other crystals with direct gaps over 1.2 eV, it missed the refractive index measured below the gap by 3% on average."}, "notes": ["The 4f electrons of Pm and Tm are held in the core, so every transition from or to them is missing, and the real crystal can absorb light below these onsets.", "Coordinates of k are in the reciprocal axes of the conventional cell.", "The remaining notes are on the crystal's structure and ground state.", "Pm and Tm are calculated as trivalent, with their 4f electrons held in the core, so those moments and levels are left out. Their PAW files are pslibrary's, regenerated with an added f projector that was set by agreement with VASP.", "Tm's empty 4f level may really lie below the conduction band, and narrow the gap.", "The gap in r²SCAN is usually too narrow, unless a real 4f level lies inside it."], "values": {"refractive_index_at_long_wavelengths": 1.81, "electronic_permittivity": 3.27, "refractive_index_at_589_nm": 1.83, "refractive_index_at_589_nm_by_polarisation": {"perpendicular to the ab plane": 1.78, "along a": 1.86, "along b": 1.86}, "birefringence_at_long_wavelengths": 0.074, "birefringence_at_589_nm": 0.079, "abbe_number": 42, "onset_of_direct_absorption_at_1_per_μm_eV": 5.65, "onset_above_band_gap_eV": 0.19, "onset_of_direct_absorption_at_10_per_μm_eV": 5.78, "direct_absorption_at_589_nm_per_μm": 0, "efficiency_of_an_ideal_solar_cell_0.5_μm_thick_by_direct_absorption_percent": 0.0}, "structure": {"cell": {"a": 5.983, "b": 10.363, "c": 6.509, "beta": 107.84}, "sites": [["K", "2a", 0, 0, 0], ["K", "4g", 0, 0.3319, 0], ["Pm", "2d", 0, 0.5, 0.5], ["Tm", "4h", 0, 0.1666, 0.5], ["O", "4i", 0.2152, 0, 0.6863], ["O", "8j", 0.2354, 0.3266, 0.6859]], "relaxed_in": "r²SCAN", "starting_structure": "a calculated one from the Alexandria database"}, "ground_state": {"method": "r²SCAN", "program": "our DFT code", "energy_above_hull_meV_per_atom": 9, "magnetic_order_without_4f_moments": "none"}, "notes_on_the_results": {"notes": ["Every transition is moved up by 1.05 eV, which makes the least direct gap 5.57 eV, as in HSE06. The band gap in HSE06 is 5.46 eV, and without phonons nothing is absorbed between the two.", "The transition across r²SCAN's least direct gap, at the zone-boundary point k = (0.5, 0.5, −0.5), is weak: its Kane energy 2|p|²/m is 0.06 eV, as a mean over polarisations. The first transition at that point whose mean Kane energy is 1 eV or more lies 0.13 eV higher.", "The polarisations' onsets lie close together: their spread, from where one reaches 1 per μm to where all do, is 0.02 eV.", "Up to 13 eV, the mean ε₂, smoothed by 0.1 eV, has peaks of 3.0 at 7.0 eV, 3.1 at 8.5 eV and 4.3 at 10.9 eV.", "The onsets share the error of HSE06's gap. In our tests on crystals other than halides to which it gave 4 to 6 eV, HSE06 missed 14 measured band gaps by 0.4 eV on average, nearly always too narrow, and 28 edges of absorption by as much, either way."]}, "run_times": {"this_property": ["Our DFT code, HSE06 single point with band energies (12 atoms, 30 k-points, bands at 6 k-points): 46 s on 16 vCPUs (Intel Xeon).", "Our DFT code, r²SCAN single point with independent-particle optics (12 atoms, 100 k-points, 103 bands, k·p interpolation between the k-points): 1.9 min on 4 vCPUs (Intel Xeon).", "Our DFT code, r²SCAN single point with independent-particle optics (12 atoms, 100 k-points, 1 k-point for the optics, 40 empty bands): 27 s on 4 vCPUs (Intel Xeon).", "Together these used 22 vCPU-minutes."]}}